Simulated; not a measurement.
{"material": "I-4 Ni₃P(100) on P4₂/mnm CrO₂(100)", "family": "joints between two conductors", "design": {"substrate": "CrO2", "film": "Ni3P", "fit": 1}, "method": "One abrupt interface between two stoichiometric slabs in vacuum, at 0 K, with the film strained to the substrate. Indices are on the axes of each space group's standard setting. Each crystal was relaxed beforehand in r²SCAN+rVV10 in VASP. The learned potential PET-MAD ranked its faces and endings, and with D3 chose the arrangement, and but for magnetic metals and some other magnets set the film's thinning and inner displacements and each slab's far face, which DFT holds as they are. r²SCAN+rVV10 in our DFT code (PAW, 480 eV, dipole correction) relaxed up to 6 Å on each side of the interface, and the same atoms of each slab alone, for up to three pairs of endings. The values are those of the pair with the highest work of separation less the cost of its two cuts, which is the potential's less what the bare slabs gain in DFT.", "check_against_measurements": {"summary": "The works were compared with published values for 30 pairs. The 6 pairs of solid elements, whose values rest on estimated surface energies, were 0.27 J/m² off (root mean square), but the 24 of a metal on a carbide, nitride or boride, mostly measured as liquid drops and then raised by 28% (the median by which the solid metals' calculated surface energies exceed their liquids' measured surface tensions), were 1.3 J/m² too high on average, and their differences hardly beat predicting none (1.15 against 1.26 J/m²). The work functions of 41 faces, nearly all of elements, were 0.31 eV off, and 0.11 eV too low on average. Works between other compounds, and the distance, are unchecked. About a fifth of the library was added after this comparison: most of its magnets, ordered alloys and semimetals, every crystal of over 24 atoms, and those with Pr, Nd or a noble gas.", "properties": {"work of separation": {"bar": "missed, with an error in a change of 1.18 J/m², against a bar of 0.45 and 1.44 for predicting no change", "least_change_taken_as_resolved": "1.45 J/m²"}, "contact potential": {"bar": "missed, with an error in a change of 0.41 eV, against a bar of 0.30 and 0.82 for predicting no change", "least_change_taken_as_resolved": "0.45 eV"}}}, "warnings": ["r²SCAN often makes a magnetic metal's moments too large, as it may CrO₂'s.", "Nothing tests whether the two crystals would react, or whether this interface could be grown. Other faces, endings or oxygen contents can give very different values."], "substrate": {"formula": "CrO2", "space_group": "P4_2/mnm", "lattice_lengths_A": [4.406, 4.406, 2.914], "face": "(100)", "cells_in_the_ending": 1, "outer_planes_before_relaxing": "O, Cr at 0.9 Å, O at 1.7 Å, O at 2.2 Å", "bare_work_function_eV": 6.46}, "film": {"formula": "Ni3P", "space_group": "I-4", "lattice_lengths_A": [8.844, 8.844, 4.317], "face": "(100)", "cells_in_the_ending": 1, "outer_planes_before_relaxing": "Ni, NiP at 0.4 Å, Ni at 0.7 Å, NiP at 1.3 Å", "note": "The lattice lengths are the unstrained crystal's, and the bare levels the strained film's.", "bare_work_function_eV": 4.78}, "fit": "1 cell of Ni₃P(100) on 3 of CrO₂(100), with [001] along [010], in 38.5 Å² and 102 atoms; the film is strained by +2.1% and −1.1% in the plane and −0.3% along its normal", "values": {"work_of_separation_J_per_m2": 2.14, "shortest_distance_across_A": 1.85, "contact_potential_eV": -1.68}, "standard_errors": {"work_of_separation_J_per_m2": 0.02, "contact_potential_eV": 0.02, "shortest_distance_across_A": 0.09}, "definitions": {"work_of_separation_J_per_m2": "The energy to part the interface into two relaxed slabs, with the film still strained.", "shortest_distance_across_A": "The shortest distance between an atom of the substrate and one of the film.", "contact_potential_eV": "The film's work function less the substrate's, on the bare faces that join.", "standard_errors": "Rough allowances for tied endings, a field in a slab, charge in r²SCAN's bands or a semimetal's gap on the k-mesh. They aren't statistical, and leave out the method's own error."}, "search": ["the learned potential PET-MAD, with D3's dispersion, relaxed 48 placings of 3 pairs of endings, and has a work of separation of 1.98 J/m² for this one", "CrO₂ ends, before relaxing and in one cell of its face, in O, Cr at 0.9 Å, O at 1.7 Å, O at 2.2 Å", "Ni₃P ends, before relaxing and in one cell of its face, in Ni, NiP at 0.4 Å, Ni at 0.7 Å, NiP at 1.3 Å", "the potential has no spin, and was given V in place of Cr", "in the search, magnetic CrO₂ kept its bulk's structure throughout"], "other_endings": ["in the same DFT with Ni₃P ending in Ni₂, NiP at 0.7 Å, NiP at 1.3 Å, Ni₂ at 1.9 Å, which ranks 0.03 J/m² behind: contact potential −1.72 eV and work of separation 2.11 J/m² (its joined cell's furthest atom, of O, moved 0.23 Å)", "in the same DFT with Ni₃P ending in NiP, Ni at 0.4 Å, Ni₂ at 0.8 Å, Ni at 1.2 Å, which ranks 0.21 J/m² behind: contact potential −1.63 eV and work of separation 1.85 J/m² (its joined cell's furthest atom, of Ni, moved 0.46 Å)", "another pair of endings ties with the first, in this ranking or in the potential's alone, so its values could have come first"], "bonding": "shortest distance across 1.85 Å (Ni–O, the film's atom first); contacts within 1.17 times their covalent radii and 0.7 Å of both atoms' shortest: Ni–O 13.0 per nm² at 1.85–2.01 Å", "magnetism": ["bulk CrO₂ is ferromagnetic, with 2.3 µB on Cr and 2.0 µB for each formula unit, which came lowest from 7 collinear starts in VASP's r²SCAN before it was relaxed, by 91 meV for each magnetic atom; longer and non-collinear orders weren't tried, and the real crystal's may differ", "in our DFT code's spheres, which differ from VASP's, its magnetic atoms nearest the interface have 1.8 to 2.1 µB on Cr, against 1.6 µB on Cr at the bare face; inside the slab they have 1.9 µB on Cr", "with spins started as in the bulk, the joined cell has 38.1 µB, and its parts 36.0"], "moments_of_the_structures_atoms_bohr_magnetons": [-0.29, 1.94, -0.09, -0.1, 1.85, -0.12, -0.11, 1.86, -0.1, -0.1, 1.85, -0.1, -0.09, 1.91, -0.09, -0.05, 1.85, -0.09, -0.29, 1.94, -0.09, -0.1, 1.85, -0.12, -0.11, 1.86, -0.1, -0.1, 1.85, -0.1, -0.09, 1.94, -0.09, -0.08, 1.85, 0.06, -0.29, 1.94, -0.09, -0.1, 1.85, -0.12, -0.11, 1.86, -0.1, -0.1, 1.86, -0.1, -0.08, 1.92, -0.09, -0.07, 2.07, -0.02, 0.01, 0.11, 0.0, -0.01, -0.0, 0.0, 0.03, 0.0, -0.0, 0.09, -0.0, -0.0, -0.0, 0.0, 0.05, 0.0, 0.0, 0.0, 0.0, -0.0, 0.0, -0.0, 0.01, -0.0, -0.0, -0.01, 0.0, 0.0, -0.0, 0.0, -0.0, 0.04, 0.02, -0.02, 0.0, 0.01, 0.01, -0.0, -0.02, 0.02, 0.03, -0.02, 0.0, -0.41, 0.01, -0.01, -0.39, 0.45], "structure": {"cell_A": [[0.0, 4.406, 0.0], [-8.742, 0.0, 0.0], [0.0, 0.0, 40.32]], "symbols": "O Cr O O Cr O O Cr O O Cr O O Cr O O Cr O O Cr O O Cr O O Cr O O Cr O O Cr O O Cr O O Cr O O Cr O O Cr O O Cr O O Cr O O Cr O Ni Ni P Ni Ni P Ni Ni Ni Ni P Ni Ni P Ni Ni Ni Ni P Ni Ni P Ni Ni Ni Ni P Ni Ni P Ni Ni Ni Ni P Ni Ni P Ni Ni Ni Ni P Ni Ni P Ni Ni", "substrate_atoms": 54, "positions_from_the_learned_potential_A": [[-5.83, 1.33, 7.0], [-4.37, 2.2, 7.87], [-5.83, 3.07, 8.74], [-4.37, 0.87, 9.2], [-5.83, 0.0, 10.07], [-4.37, 3.54, 10.94], [-5.83, 1.33, 11.4], [-4.37, 2.2, 12.27], [-5.83, 3.07, 13.14], [-4.37, 0.87, 13.61], [-5.83, 0.0, 14.47], [-4.37, 3.54, 15.34], [-5.83, 1.33, 15.81], [-4.37, 2.2, 16.68], [-5.83, 3.07, 17.55], [-4.37, 0.87, 18.01], [-5.83, 0.0, 18.88], [-4.37, 3.54, 19.75], [-2.91, 1.33, 7.0], [-1.46, 2.2, 7.87], [-2.91, 3.07, 8.74], [-1.46, 0.87, 9.2], [-2.91, 0.0, 10.07], [-1.46, 3.54, 10.94], [-2.91, 1.33, 11.4], [-1.46, 2.2, 12.27], [-2.91, 3.07, 13.14], [-1.46, 0.87, 13.61], [-2.91, 0.0, 14.47], [-1.46, 3.54, 15.34], [-2.91, 1.33, 15.81], [-1.46, 2.2, 16.68], [-2.91, 3.07, 17.55], [-1.46, 0.87, 18.01], [-2.91, 0.0, 18.88], [-1.46, 3.54, 19.75], [0.0, 1.33, 7.0], [-7.29, 2.2, 7.87], [0.0, 3.07, 8.74], [-7.29, 0.87, 9.2], [0.0, 0.0, 10.07], [-7.29, 3.54, 10.94], [0.0, 1.33, 11.4], [-7.29, 2.2, 12.27], [0.0, 3.07, 13.14], [-7.29, 0.87, 13.61], [0.0, 0.0, 14.47], [-7.29, 3.54, 15.34], [0.0, 1.33, 15.81], [-7.29, 2.2, 16.68], [0.0, 3.07, 17.55], [-7.29, 0.87, 18.01], [0.0, 0.0, 18.88], [-7.29, 3.54, 19.75], [-8.18, 3.48, 33.32], [-1.57, 0.24, 32.99], [-8.29, 1.32, 33.04], [-5.26, 2.65, 32.71], [-6.52, 0.34, 32.22], [-3.24, 3.45, 32.42], [-1.16, 2.47, 31.94], [-3.37, 1.29, 31.67], [-7.29, 2.56, 31.31], [-0.13, 0.29, 31.06], [-5.44, 1.53, 30.82], [-4.76, 3.8, 30.65], [-2.38, 3.73, 30.18], [-1.72, 1.5, 30.05], [-6.97, 0.27, 29.68], [-8.68, 2.58, 29.4], [-3.84, 1.33, 29.22], [-6.02, 2.54, 28.93], [-3.98, 3.56, 28.54], [-0.7, 0.33, 28.48], [-2.1, 2.54, 27.96], [-7.53, 1.35, 27.91], [-5.51, 0.35, 27.5], [-7.67, 3.52, 27.22], [-2.91, 0.39, 27.02], [-4.55, 2.5, 26.72], [-1.08, 3.74, 26.45], [-0.4, 1.56, 26.32], [-6.73, 1.57, 25.76], [-6.05, 3.74, 25.6], [-2.63, 2.54, 25.33], [-4.25, 0.43, 25.01], [-8.21, 3.55, 24.85], [-1.7, 0.35, 24.56], [-8.32, 1.36, 24.23], [-5.06, 2.56, 24.03], [-6.42, 0.31, 23.57], [-3.22, 3.6, 23.46], [-1.15, 2.48, 23.26], [-3.37, 1.39, 22.63], [-7.29, 2.52, 22.65], [-0.11, 0.18, 22.54], [-5.47, 1.53, 21.96], [-4.78, 3.66, 21.71], [-2.28, 3.71, 21.48], [-1.54, 1.35, 21.43], [-7.02, 0.41, 21.06], [-8.66, 2.36, 20.57]], "relaxed_positions_A": [[-5.83, 1.33, 7.0], [-4.37, 2.2, 7.87], [-5.83, 3.07, 8.74], [-4.37, 0.87, 9.2], [-5.83, 0.0, 10.07], [-4.37, 3.54, 10.94], [-5.83, 1.33, 11.4], [-4.37, 2.2, 12.27], [-5.83, 3.07, 13.14], [-4.37, 0.87, 13.61], [-5.83, -0.01, 14.45], [-4.37, 3.53, 15.32], [-5.84, 1.32, 15.83], [-4.38, 2.21, 16.62], [-5.81, 3.09, 17.55], [-4.37, 0.93, 18.09], [-5.8, -0.06, 18.79], [-4.38, 3.73, 19.92], [-2.91, 1.33, 7.0], [-1.46, 2.2, 7.87], [-2.91, 3.07, 8.74], [-1.46, 0.87, 9.2], [-2.91, 0.0, 10.07], [-1.46, 3.54, 10.94], [-2.91, 1.33, 11.4], [-1.46, 2.2, 12.27], [-2.91, 3.07, 13.14], [-1.46, 0.87, 13.61], [-2.91, -0.01, 14.45], [-1.46, 3.53, 15.33], [-2.91, 1.32, 15.82], [-1.46, 2.22, 16.65], [-2.93, 3.09, 17.53], [-1.52, 0.94, 18.11], [-2.93, -0.08, 18.78], [-1.4, 3.51, 19.8], [0.0, 1.33, 7.0], [-7.29, 2.2, 7.87], [0.0, 3.07, 8.74], [-7.29, 0.87, 9.2], [0.0, 0.0, 10.07], [-7.29, 3.54, 10.94], [0.0, 1.33, 11.4], [-7.29, 2.2, 12.27], [0.0, 3.07, 13.14], [-7.29, 0.87, 13.61], [0.0, -0.01, 14.46], [-7.28, 3.53, 15.33], [-0.0, 1.31, 15.85], [-7.29, 2.22, 16.65], [0.0, 3.11, 17.54], [-7.23, 0.96, 18.11], [-0.0, 0.05, 18.77], [-7.35, 3.62, 19.87], [-8.15, 3.48, 33.47], [-1.53, 0.24, 33.14], [-8.26, 1.32, 33.19], [-5.22, 2.65, 32.85], [-6.48, 0.34, 32.36], [-3.21, 3.45, 32.56], [-1.13, 2.47, 32.08], [-3.33, 1.29, 31.81], [-7.25, 2.55, 31.45], [-0.1, 0.29, 31.2], [-5.4, 1.53, 30.96], [-4.73, 3.8, 30.79], [-2.34, 3.73, 30.33], [-1.69, 1.49, 30.19], [-6.94, 0.27, 29.82], [-8.64, 2.58, 29.54], [-3.8, 1.33, 29.36], [-5.98, 2.54, 29.07], [-3.95, 3.56, 28.69], [-0.67, 0.33, 28.62], [-2.07, 2.54, 28.1], [-7.5, 1.35, 28.05], [-5.48, 0.35, 27.64], [-7.64, 3.52, 27.36], [-2.87, 0.39, 27.16], [-4.52, 2.5, 26.86], [-1.04, 3.74, 26.59], [-0.37, 1.56, 26.46], [-6.69, 1.57, 25.88], [-6.01, 3.73, 25.73], [-2.59, 2.54, 25.47], [-4.22, 0.42, 25.12], [-8.19, 3.55, 25.0], [-1.68, 0.36, 24.72], [-8.29, 1.38, 24.37], [-5.01, 2.56, 24.13], [-6.41, 0.31, 23.69], [-3.16, 3.59, 23.55], [-1.14, 2.48, 23.38], [-3.33, 1.37, 22.74], [-7.29, 2.52, 22.75], [-0.1, 0.15, 22.72], [-5.44, 1.55, 22.1], [-4.77, 3.65, 21.79], [-2.24, 3.7, 21.53], [-1.47, 1.33, 21.56], [-7.06, 0.43, 21.23], [-8.68, 2.44, 20.66]], "largest_force_eV_per_A": 0.058}, "run_times": ["structure search with the learned potential PET-MAD and D3 (102 atoms): 229 s on 16 vCPUs (AMD EPYC).", "r²SCAN+rVV10 relaxation of a slab in our DFT code, 7 runs (48 to 102 atoms): 49 to 3,777 s each on 16 vCPUs (AMD EPYC, Intel Xeon).", "r²SCAN+rVV10 single point of a slab in our DFT code, 3 runs (102 atoms): 310 to 423 s each on 60 vCPUs (AMD EPYC).", "r²SCAN+rVV10 single point of a slab in our DFT code, 4 runs (48 to 54 atoms): 53 to 185 s each on 16 vCPUs (AMD EPYC, Intel Xeon).", "r²SCAN+rVV10 relaxation of a slab in our DFT code, 2 runs (102 atoms): 3,273 to 4,121 s each on 16 vCPUs (AMD EPYC, Intel Xeon)."]}